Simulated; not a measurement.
{"formula": "Sr3GeO", "space_group": "Pnma", "property": "point defect", "of": {"defect": "As on Ge's site"}, "method": {"name": "r²SCAN+rVV10 supercell at one k-point, searched from several starting structures in PBEsol, relaxed in VASP, given its energies by single points in our DFT code, corrected for its size, and set against HSE06's band edges", "program": "VASP 6.6.1 for the supercells' structures, with our DFT code for their energies, our DFT code for the band edges and the permittivity, and pydefect 0.10.1 for the correction", "known_error": "Twenty donors' levels were 0.15 eV from measured ones on average, but the seven deeper than 0.1 eV were 0.4 off and the worst 1.4; formation energies were 0.5 eV off for Schottky and Frenkel pairs, nearly all in halides, and a like calculation of neutral oxygen vacancies was 0.8 eV off. All those tests but the oxygen vacancies' had VASP's energies for the supercells, and not our DFT code's. The cells weren't relaxed again in our DFT code, which would usually change the energies only slightly."}, "notes": ["Charges from +1 to −1 were calculated, in a supercell of 60 atoms whose images lie 10.1 Å apart. There, at one mean-value k-point, away from Γ, VASP relaxed eight defect structures with PBEsol, and then, with r²SCAN+rVV10, the best at each charge that the defect held. A relaxation stops, often at its first step in the second functional, once it is predicted to gain under 4 meV more in the first or 8 meV in the second, and that gain is counted. One that runs out of steps may have up to 50 meV left. The size correction (after Kumagai and Oba) uses a static permittivity of 25 to 28 by axis.", "Only the nearest neighbours are listed, so longer bonds may be left out."], "caution": "Some of these results are doubtful; see the notes after them.", "structure": {"cell": {"a": 7.109, "b": 10.06, "c": 7.109}, "sites": [["Sr", "4c", 0.0073, 0.25, 0.0575], ["Sr", "8d", 0.2234, 0.0298, 0.7231], ["Ge", "4c", 0.4804, 0.25, -0.0045], ["O", "4a", 0, 0, 0]], "relaxed_in": "r²SCAN+rVV10", "starting_structure": "a measured one from the Crystallography Open Database"}, "values": {"host_band_gap_eV": 0.73, "stable_charges": [1, 0], "further_charges_may_be_stable": true, "transition_levels": [{"charges": "+1/0", "above_valence_band_eV": 0.73, "below_conduction_band_eV": 0.01, "kind": "shallow donor"}], "formation_energy_with_fermi_level_at_valence_band_top_eV": {"+1": -0.17, "0": 0.55}, "formation_energy_with_fermi_level_in_mid_gap_eV": 0.19, "growth_for_these_energies": {"favours_the_defect": "most", "chemical_potentials_from_elements_at_0_K_eV": {"As": -3.54, "Ge": -2.1}, "in_equilibrium_with": ["elemental Sr", "solid SrO from the Materials Project", "solid Sr₄As₂O from the Materials Project"]}}, "ground_state": {"method": "r²SCAN+rVV10", "program": "our DFT code", "energy_above_hull_meV_per_atom": 0, "magnetic_order": "none"}, "notes_on_the_results": {"notes": ["Aligned by the mean electrostatic potential, HSE06's valence-band top lies 0.15 eV below r²SCAN+rVV10's, and its conduction-band bottom 0.06 eV above r²SCAN+rVV10's, whose gap is 0.52 eV with the supercell's settings. Unless it is said below, a deep level stays put while those edges move, so its depth changes by that edge's shift.", "The formation energies and levels are from single points in our DFT code with r²SCAN+rVV10, at the same k-point, on the structures that VASP relaxed: the perfect cell's and the defect's at a charge of +1. The elements' energies are our DFT code's too, as the chemical potentials are. The structures, the spins, the orbitals that decide which states count and the band masses are VASP's. So are r²SCAN's own gap and band edges above.", "The level (+1/0) is shallow: no deeper state of its electron was found by a search that began in PBEsol, and a hydrogen-like model with a calculated band mass of 0.23 free-electron masses binds it by under 0.01 eV.", "At a charge of +1, it has 9 Sr at 3.21 to 3.89 Å, where Ge had 9 Sr at 3.18 to 3.77 Å.", "At a charge of −1 the extra electrons spread widely from each of the search's usual starting structures that settled in PBEsol, whose conduction band lies too low. So four distorted starting structures were relaxed again at a k-point where that band lies 0.41 eV higher. None gave a settled structure with those electrons localised in the gap. A DX centre isn't ruled out.", "O₂ is taken as no richer than at 1000 K and 1 bar, and all else is at 0 K. With the Fermi level less than 0.17 eV above the valence-band top its energy is below zero, so it would form until it had pushed the Fermi level back.", "The remaining notes are on the crystal's structure and ground state.", "At its size, the gap in r²SCAN+rVV10 is typically 20 to 40% too narrow, by our tests, and can be under half the real one."]}, "run_times": {"this_property": ["Our DFT code, r²SCAN single point, 2 runs (20 atoms): 15 s (24 k-points) and 24 s (72 k-points) on 4 vCPUs (AMD EPYC).", "Our DFT code, r²SCAN single point with band energies (20 atoms, 54 k-points, bands at 74 k-points): 22 s on 16 vCPUs (AMD EPYC).", "Our DFT code, r²SCAN single point with band energies, 2 runs (20 atoms): 18 s (32 k-points, bands at 4 k-points) and 21 s (54 k-points, bands at 5 k-points) on 4 vCPUs (AMD EPYC).", "Our DFT code, HSE06 single point (20 atoms, 32 k-points): 92 s on 32 vCPUs (AMD EPYC).", "Our DFT code, r²SCAN DFPT Γ-point phonons, permittivity and Born charges with their ground state (20 atoms, 72 k-points): 42 min on 16 vCPUs (AMD EPYC).", "Our DFT code, r²SCAN DFPT permittivity and Born charges with their ground state (20 atoms, 294 k-points, further k-points of its own for the field's response): 8.3 min on 16 vCPUs (AMD EPYC).", "pydefect, finite-size charge corrections, 7 runs: 2 to 3 s each on 4 vCPUs (AMD EPYC), summing to 19 s.", "Our DFT code, r²SCAN+rVV10 single point, 2 runs (60 atoms, 1 k-point): 41 s and 43 s (charged cell) on 4 vCPUs (Intel Xeon).", "Our DFT code, r²SCAN+rVV10 single point with band energies (20 atoms, 32 k-points, bands at 4 k-points): 33 s on 4 vCPUs (Intel Xeon).", "Its runs, timed or not, include those on the perfect crystal, and any on an element, but not those behind its hull of competing phases."]}}